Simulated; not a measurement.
{"formula": "CaCr2O4", "space_group": "Pmmn", "property": "magnetic ordering temperature, exchange couplings and magnons", "method": {"name": "r²SCAN linear response, with a classical Monte Carlo", "program": "The DFT code and UppASD 6.0.2"}, "notes": ["These values belong to the calculated collinear order, which may well not be the real one, and another order would have others.", "The spins are turned slightly, with all the electrons free to relax, and the energy is mapped on E = −Σ J e·e over pairs of unit vectors, so a positive J favours parallel spins.", "The response leaves out the U with which the crystal was relaxed.", "The model leaves out anisotropy, which can hold a collinear order against a small gain.", "The Curie–Weiss temperature is much rougher than an ordering temperature, and can have the wrong sign where couplings compete.", "A coupling's neighbours are the number of such pairs that an atom of its first site has, on average.", "With the same couplings, quantum spins S would have mean-field and Curie–Weiss temperatures (S + 1)/S times as large as these classical ones.", "An element's sites are numbered as they come in the structure.", "The remaining notes are on the crystal's structure and ground state.", "A real form can lie above another if it is made at high pressure or temperature. DFT can also misrank two forms, as r²SCAN puts rutile above anatase, and hcp Co above bcc.", "In our tests on oxides, the gap in r²SCAN with a U missed measured ones by 0.5 eV on average, and was about as often too wide as too narrow.", "r²SCAN+U can choose the wrong magnetic order, or give one to a crystal that really has none."], "caution": "Some of these results are doubtful; see the notes after them.", "values": {"neel_temperature_K": null, "mean_field_temperature_K": null, "curie_weiss_temperature_K": -310, "model_keeps_the_order": false, "magnon_bandwidth_meV": null, "mean_spins_with_what_they_induce_μB": {"Cr1": 2.94, "Cr2": 2.91}, "chief_couplings": [{"pair": "Cr1–Cr2", "distance_Å": 2.89, "neighbours": 2, "spins": "opposed", "J_meV": -22.3}, {"pair": "Cr1–Cr2", "distance_Å": 2.98, "neighbours": 2, "spins": "parallel", "J_meV": -4.5}, {"pair": "Cr1–Cr1", "distance_Å": 2.93, "neighbours": 2, "spins": "parallel", "J_meV": -8.7}, {"pair": "Cr1–Cr1", "distance_Å": 5.86, "neighbours": 6, "spins": "67% opposed", "J_meV": -0.47}, {"pair": "Cr2–Cr2", "distance_Å": 2.93, "neighbours": 2, "spins": "opposed", "J_meV": -16.3}, {"pair": "Cr2–Cr2", "distance_Å": 5.71, "neighbours": 1, "spins": "opposed", "J_meV": -0.4}]}, "measured": ["The measured magnetic order is antiferromagnetic, in a coplanar 120° helical pattern, on a single crystal (quoted by Johnston, arXiv:2005.09636, 2020).", "The measured Weiss temperature is −564 K, from a Curie–Weiss fit, on a single crystal (quoted by Johnston, arXiv:2005.09636, 2020).", "A real order can be non-collinear, or repeat over a longer distance than any of the few arrangements that are calculated.", "A measured Weiss temperature is the intercept of a fit, and depends on the range that is fitted and on the crystal field as well as on the exchange.", "Measured: Curie-Weiss temperature -564 K (from a Curie–Weiss fit, on a single crystal)."], "structure": {"origin_choice": 2, "cell": {"a": 5.852, "b": 11.034, "c": 5.075}, "sites": [["Ca", "2a", 0.25, 0.25, 0.1488], ["Ca", "2b", 0.25, 0.75, 0.4619], ["Cr", "4c", 0, 0, 0], ["Cr", "4e", 0.25, 0.0088, 0.5101], ["O", "4e", 0.25, 0.0985, 0.8439], ["O", "4e", 0.25, 0.5881, 0.18], ["O", "8g", 0.0031, 0.6006, 0.6647]], "relaxed_in": "r²SCAN+U (U = 1 eV on Cr)", "starting_structure": "a measured one from the Crystallography Open Database"}, "ground_state": {"method": "r²SCAN+U", "program": "dft", "energy_above_hull_meV_per_atom": 11, "magnetic_order": "antiferromagnetic"}, "notes_on_the_results": {"notes": ["In this calculation it is an insulator. The moment on O2 (0.10 μB) counts as induced, and not as a spin. Induced moments are by Hirshfeld's partitioning.", "All of one atom's couplings add up to: Cr1 +19.1, Cr2 +67.0 meV. In such a sum each counts as positive where it favours this order. The model fades them out between 7 and 14 Å, and each sum is of the faded ones, though the chief couplings are given whole. In the model, parallel spins lie 62 meV per spin above this order, with the structure held.", "Cooled in UppASD, the model ends in a spiral or canted state, 0.56 meV per spin below this order. That gain is 2.5% of the cooled state's energy. In that state the Cr1–Cr2 pairs at 2.89 Å that are opposed in this order have a mean cosine of −0.77, and the Cr1–Cr1 pairs at 2.93 Å that are parallel in this order have a mean cosine of +0.19.", "In a classical Monte Carlo (UppASD) the cooled state orders at 55 K, against 195 K in mean field. Since that state isn't the collinear order that was calculated, neither of its temperatures is given as a value. Couplings from small turns may not hold so far from the calculated order, so they suggest only that turning some spins would lower it. In one direction its order has next to no stiffness, since its layers or chains are hardly coupled or since couplings cancel, and a lone layer or chain of such spins never quite orders. So the Monte Carlo's figure is only an estimate: the temperature at which the order spreads across the finite sample that was simulated, or across one of its layers. Whether and where the real crystal orders would depend on its anisotropy and on quantum fluctuations, which are left out.", "The response is on a k-mesh of 45 points, with a smearing of 0.05 eV.", "For Cr, Mn, Fe and Ni, r²SCAN's couplings are usually too strong (judging by Alaei et al., arXiv:2504.15764). Classical spins order too low, which partly hides that in the temperature.", "The remaining notes are on the crystal's structure and ground state.", "The crystal lies 11 meV per atom above another structure of this formula, a measured one (COD 2002210) in space group Pnma."]}, "run_times": {"this_property": ["r²SCAN single point (56 atoms, 24 k-points, spin-polarised, light settings): 19 s on 16 vCPUs (AMD EPYC).", "r²SCAN single point with exchange couplings (56 atoms, 45 k-points, spin-polarised): 19 min on 16 vCPUs (Intel Xeon).", "UppASD, classical Heisenberg Monte Carlo temperature scan with the model's ground state (16 spins and 2,344 couplings per cell, supercells of some thousands of spins): 4.7 min on 2 vCPUs (AMD EPYC).", "Together these used 5.4 vCPU-hours."]}}